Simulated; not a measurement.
{"formula": "Gd2TiO5", "space_group": "P2_1/c", "property": "electric field gradients and quadrupole couplings", "method": {"name": "r²SCAN", "program": "dft", "known_error": "In our tests on 74 crystals, none a known magnet or with a U, 83 quadrupole couplings lay typically 10% from the measured ones, but small ones can be far off, and in four salts with nearly degenerate d orbitals Fe's Mössbauer splittings were mostly 1.6 to 3 times too large."}, "notes": ["The gradients are for atoms at rest. Vzz is the tensor's principal value of largest size. A coupling is the size of eQVzz/h, for the isotope's tabulated quadrupole moment Q (Stone, IAEA, INDC(NDS)-0833, 2021). A site's number counts its element's sites in the structure's order.", "Spin–orbit coupling is left out, which can move the gradients at and beside Gd. In our tests it moved some heavy elements' by next to nothing, and Bi's in Bi₂Se₃ by over half.", "The gradient at Gd1 and Gd2 is less sure than the known error says: in our tests on three metals, Gd's was 0.4 to 1.6 times the measured one.", "The gradients are those of the magnetic state, whose order, uneven filling of the orbitals or slight distortion can give a site a gradient or an asymmetry that the structure's symmetry forbids. Where it makes a site's atoms differ, the largest is given. An NQR line leaves out the hyperfine field of that order, which would split it.", "The remaining notes are on the crystal's structure and ground state.", "In a wide-gap oxide of Ti, V, Nb, Ta, Mo or W, the gap in r²SCAN is typically 0 to 15% below the measured edge of absorption, by our tests.", "r²SCAN can choose the wrong magnetic order, or give one to a crystal that really has none."], "caution": "Some of these results are doubtful; see the notes after them.", "structure": {"cell": {"a": 9.495, "b": 7.067, "c": 6.916, "beta": 97.53}, "sites": [["Gd", "4e", 0.0316, 0.1194, 0.228], ["Gd", "4e", 0.3489, 0.1442, 0.9716], ["Ti", "4e", 0.2992, 0.6027, 0.9733], ["O", "4e", 0.1035, 0.1198, 0.9134], ["O", "4e", 0.107, 0.6439, 0.9638], ["O", "4e", 0.2803, 0.0711, 0.2722], ["O", "4e", 0.3604, 0.0697, 0.653], ["O", "4e", 0.4042, 0.6815, 0.4821]], "relaxed_in": "r²SCAN", "starting_structure": "a calculated one from the Alexandria database"}, "values": {"sites": {"Gd1": {"Vzz_1e21_V_per_m2": -21.8, "asymmetry": 0.38, "isotope": "155Gd", "quadrupole_coupling_size_MHz": 668, "highest_NQR_line_MHz": 342}, "Gd2": {"Vzz_1e21_V_per_m2": -9.65, "asymmetry": 0.81, "isotope": "155Gd", "quadrupole_coupling_size_MHz": 296, "highest_NQR_line_MHz": 164}, "Ti": {"Vzz_1e21_V_per_m2": 7.72, "asymmetry": 0.97, "Vzz_axis": "at 68° to its shortest bond (to O)", "isotope": "49Ti", "quadrupole_coupling_size_MHz": 46.1, "highest_NQR_line_MHz": 8.88}, "O1": {"Vzz_1e21_V_per_m2": 1.17, "asymmetry": 0.35, "isotope": "17O", "quadrupole_coupling_size_MHz": 0.724, "highest_NQR_line_MHz": 0.212}, "O2": {"Vzz_1e21_V_per_m2": 1.62, "asymmetry": 0.36, "isotope": "17O", "quadrupole_coupling_size_MHz": 1.0, "highest_NQR_line_MHz": 0.293}, "O3": {"Vzz_1e21_V_per_m2": -1.19, "asymmetry": 0.68, "isotope": "17O", "quadrupole_coupling_size_MHz": 0.735, "highest_NQR_line_MHz": 0.205}, "O4": {"Vzz_1e21_V_per_m2": -1.17, "asymmetry": 0.82, "isotope": "17O", "quadrupole_coupling_size_MHz": 0.726, "highest_NQR_line_MHz": 0.198}, "O5": {"Vzz_1e21_V_per_m2": -0.92, "asymmetry": 0.85, "isotope": "17O", "quadrupole_coupling_size_MHz": 0.572, "highest_NQR_line_MHz": 0.155}}}, "ground_state": {"method": "r²SCAN", "program": "dft", "energy_above_hull_meV_per_atom": 48, "magnetic_order": "antiferromagnetic", "kind_of_order_is_decided_in_this_method": false}, "notes_on_the_results": {"notes": ["Where the asymmetry is near 1, Vzz's sign and axis say little.", "The remaining notes are on the crystal's structure and ground state.", "The crystal lies 48 meV per atom above another structure of this formula, one from the Materials Project in space group Pnma.", "The magnetic order is undecided, since the lowest states are too close to rank with confidence."]}, "run_times": {"this_property": ["r²SCAN single point with electric field gradients (32 atoms, 90 k-points, spin-polarised): 2.3 min on 16 vCPUs (AMD EPYC)."]}}